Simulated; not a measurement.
{"formula": "MgIr2Si2", "space_group": "P4/nmm", "property": "plasma frequency and Fermi velocity", "method": {"name": "r²SCAN", "program": "The DFT code and BoltzTraP2 26.3.1", "known_error": "In our tests on 28 metals, its plasma frequencies missed the measured ones by 13% in the median and were mostly too high, most of all in the magnets Fe and FeSn, at 1.7 and 2.6 times the measured."}, "notes": ["BoltzTraP2 interpolated the bands from 315 irreducible k-points. The sums over the Fermi surface are at 300 K, without spin–orbit coupling. The plasma frequency is Drude's, unscreened. All electrons are taken to have one mean free path λ, which isn't calculated. Correlations that make electrons heavier are left out."], "values": {"plasma_frequency_eV": 4.48, "rms_fermi_velocity_1e5_m_per_s": 6.93, "resistivity_times_mean_free_path_1e-16_ohm_m2": 18.4, "lowest_plasma_frequency_eV": 2.98, "highest_plasma_frequency_eV": 5.07, "resistivity_times_mean_free_path_along_best_axis_1e-16_ohm_m2": 14.7, "resistivity_times_mean_free_path_along_worst_axis_1e-16_ohm_m2": 37.4}, "structure": {"origin_choice": 2, "cell": {"a": 3.928, "c": 10.199}, "sites": [["Mg", "2c", 0.25, 0.25, 0.242], ["Ir", "2a", 0.75, 0.25, 0], ["Ir", "2c", 0.25, 0.25, 0.6373], ["Si", "2b", 0.75, 0.25, 0.5], ["Si", "2c", 0.25, 0.25, 0.8694]], "relaxed_in": "r²SCAN", "starting_structure": "a calculated one, made by putting other elements into a structure from the Materials Project or the Crystallography Open Database and relaxing it with the learned potential PET-OMat"}, "ground_state": {"method": "r²SCAN", "program": "dft", "energy_above_hull_meV_per_atom": 27, "magnetic_order": "none"}, "notes_on_the_results": {"notes": ["The plasma frequency is 5.07 eV in the ab plane and 2.98 along c, with a root mean square of 4.48. On their own k-mesh, these sums have 0.25 states per eV and atom at the Fermi level.", "The resistivity times λ is 14.7 × 10⁻¹⁶ Ω m² in the ab plane and 37.4 along c, with a harmonic mean of 18.4."]}, "run_times": {"this_property": ["r²SCAN single point with band energies (10 atoms, 294 k-points, bands at 56 k-points): 15 s on 4 vCPUs (AMD EPYC).", "r²SCAN single point with band energies, 4 runs (10 atoms, 294 k-points): from 11 s (bands at 140 k-points) to 15 s (bands at 320 k-points) on 16 vCPUs (AMD EPYC), summing to 55 s.", "BoltzTraP2, band interpolation and Boltzmann transport, 3 runs (10 atoms): from 9 s (7 bands, 56 irreducible k-points) to 12 s (8 bands, 140 irreducible k-points) on 4 vCPUs (AMD EPYC), summing to 32 s.", "Together these used 18 vCPU-minutes."]}}